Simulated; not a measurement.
{"formula": "Cs2AlTe3O12", "space_group": "R-3m", "property": "relaxed structure and formation energy", "method": {"name": "r²SCAN", "program": "our DFT code", "known_error": "On oxides and halides in our tests, it missed measured formation enthalpies by 0.07 eV per atom and volumes by 1% on average. Its competing phases and elements may have used any of our builds. Put on one zero, their energies agreed within 0.13 meV per atom in nine of ten, but about one magnetic run in fifty ended in another state."}, "notes": ["A learned potential took the relaxation's first steps, and DFT finished it. No distortion of lower symmetry was looked for, except any that an order of spins or orbitals brings, so the crystal may be unstable against one.", "The values with spin–orbit coupling rest on a further run, with no atom moved and the spins started along c. All the others leave it out. In our tests on six compounds, our DFT code and VASP differed by 0.01 eV per atom on average in the coupling's effect on the formation energy.", "The hull is built from a list of measured and predicted phases of these elements, in the same method. Most of those were relaxed by a learned potential and then loosely by DFT, which in a few left the potential's cell as it was.", "The states at the Fermi level are averaged over about 0.1 eV.", "A label such as O1 counts that element's sites, in the structure's order.", "The formation energy is relative to bcc Cs, fcc Al, trigonal Te and O₂ molecules.", "Our list of phases has no other structure of this formula, so none was compared.", "The relaxed crystal is itself among the listed phases, one from the Materials Project.", "Without a U, r²SCAN can turn an insulating oxide or halide with moments into a metal.", "r²SCAN can give a metal moments that are too large, or that the real one lacks, and can choose the wrong order."], "caution": "Some of these results are doubtful; see the notes after them.", "values": {"formation_energy_eV_per_atom": -1.532, "energy_above_hull_meV_per_atom": 7, "cohesive_energy_eV_per_atom": 4.08, "band_gap_eV": 0.0, "states_at_fermi_level_per_eV_per_atom": 0.3, "unenhanced_sommerfeld_coefficient_mJ_per_K2_per_mol_of_atoms": 0.7, "density_g_per_cm3": 5.62, "volume_Å3_per_atom": 14.25, "magnetic_order": "ferromagnetic", "kind_of_order_is_decided_in_this_method": false, "net_moment_μB_per_formula_unit": 1.0, "formation_energy_with_spin_orbit_eV_per_atom": -1.52, "band_gap_with_spin_orbit_eV": 0.0, "states_at_fermi_level_with_spin_orbit_per_eV_per_atom": 0.3, "dimensions_of_bonding": 3, "is_polar": false, "nearest_neighbours_Å": {"Te–O": 1.87, "Al–O": 1.9, "Cs–O": 3.08}, "neighbours": {"Cs": "9 O (6 at 3.08 and 3 at 3.44 Å) [9 more O at 3.67 to 3.68 Å]", "Al": "6 O at 1.90 Å [AlO₆ octahedron]", "Te": "6 O (2 at 1.87 and 4 at 1.95 Å) [TeO₆ octahedron]", "O1": "1 Te at 1.87 Å, 1 Al at 1.90 Å (Te–O–Al 139°) and 1 Cs at 3.08 Å", "O2": "2 Te at 1.95 Å (135° apart) and 2 Cs at 3.08 and 3.44 Å"}, "lowest_mixture_of_other_formulas": [{"formula": "CsTe2O6", "space_group": "R-3m", "share_of_atoms": 0.5, "formation_energy_eV_per_atom": -1.29, "structure_is_from": "the Materials Project"}, {"formula": "Al2TeO6", "space_group": "P4_2/mnm", "share_of_atoms": 0.25, "formation_energy_eV_per_atom": -2.38, "structure_is_by_analogy": true}, {"formula": "Cs2TeO4", "space_group": "Pnma", "share_of_atoms": 0.194, "formation_energy_eV_per_atom": -1.53, "structure_is_from": "the Materials Project"}, {"formula": "O2", "space_group": "C2/m", "share_of_atoms": 0.056, "formation_energy_eV_per_atom": -0.028, "structure_is_from": "the Materials Project"}], "energy_above_that_mixture_meV_per_atom": 7}, "structure": {"cell": {"a": 7.216, "c": 17.067}, "sites": [["Cs", "6c", 0, 0, 0.3707], ["Al", "3a", 0, 0, 0], ["Te", "9d", 0.5, 0, 0.5], ["O", "18h", 0.1266, 0.8734, 0.9389], ["O", "18h", 0.1304, 0.8696, 0.1934]], "relaxed_in": "r²SCAN", "before_relaxation": {"source": "a calculated one from the Materials Project", "space_group": "R-3m", "cell": {"a": 7.312, "c": 17.225}, "sites": [["Cs", "6c", 0, 0, 0.3716], ["Al", "3a", 0, 0, 0], ["Te", "9d", 0.5, 0, 0.5], ["O", "18h", 0.1269, 0.8731, 0.9396], ["O", "18h", 0.1313, 0.8687, 0.1947]]}}, "notes_on_the_results": {"notes": ["Through its 6 O, Al shares corners with 6 Te. Through its 6 O, Te shares corners with 2 Al and 4 Te (Te–O–Te 135°). That count leaves out Cs.", "The magnetic order is undecided, since a rougher run with opposed spins, which are slight within the atomic spheres, ended near or below parallel spins and wasn't followed up.", "Its Fermi level lies about 0.2 eV below a gap of about 1.8 eV, with 1 hole between them for every 18 atoms."]}, "run_times": {"relaxation_and_ground_state": ["The learned potential PET-MAD, first guess at the structure, which DFT may not use (18 atoms): 12 s on 4 vCPUs (Intel Xeon).", "Our DFT code, r²SCAN single point, 6 runs (18 atoms): from 11 s (5×5×5 k-mesh, light settings) to 30 s (5×5×5 k-mesh, spin-polarised, light settings) on 4 vCPUs (Intel Xeon), summing to 1.8 min.", "Our DFT code, r²SCAN single point, 7 runs: from 4 s (18 atoms, 7×7×7 k-mesh) to 19 s (18 atoms, 5×5×5 k-mesh, spin-polarised, light settings) on 16 vCPUs, summing to 76 s.", "Our DFT code, r²SCAN relaxation, 3 runs (18 atoms): from 5 s (175 k-points, 4 steps) to 13 s (7×7×7 k-mesh, 4 steps) on 16 vCPUs, summing to 27 s.", "Our DFT code, r²SCAN single point with band energies, 2 runs (18 atoms, 7×7×7 k-mesh, spin-polarised): 16 s (bands at 15 k-points) and 19 s (bands at 111 k-points) on 16 vCPUs.", "Our DFT code, r²SCAN single point with density of states (18 atoms, 4×4×4 k-mesh, 8×8×8 k-mesh for the density of states, spin-polarised): 15 s on 16 vCPUs (Intel Xeon).", "Our DFT code, r²SCAN+SOC single point with density of states (18 atoms, 4×4×4 k-mesh, 8×8×8 k-mesh for the density of states): 45 s on 16 vCPUs (Intel Xeon).", "Together these used 61 vCPU-minutes."]}}